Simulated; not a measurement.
{"formula": "SrAlSn3", "space_group": "C2/m", "property": "Bader charges", "method": {"name": "r²SCAN, with Bader's analysis of the density", "program": "our DFT code", "known_error": "In our tests on over 100 crystals, our DFT code's and VASP's mean charges of an element differed by 0.01 e in the median, and by about 0.3 e at most, in perchlorates, where our DFT code's match a calculation with all the electrons."}, "notes": ["Sites are numbered by element in the order of the structure's list, and are given only where an element's atoms differ by 0.05 e or more.", "A Bader charge is not an oxidation state: in a salt it's usually smaller, and in an alloy it also counts how the atoms share the space.", "Our own script averages the atoms' charges, and gives any maximum of the density on a bond between two like atoms of a non-metal or metalloid to those atoms.", "Electrons between the atoms, as in an electride, count as an atom's unless the density has a maximum there.", "The values leave out spin–orbit coupling.", "The remaining notes are on the crystal's structure and ground state.", "r²SCAN puts grey tin, the reference for Sn, about 0.1 eV per atom too far below white tin, the metal (against the real difference in Mehl et al., arXiv:2010.07168). So a metal's formation energy can be about 0.1 eV too high for each Sn atom, as our fit to measured intermetallics also finds, with a wide scatter. That changes its energy above the hull only where elemental Sn is a competing phase."], "structure": {"cell": {"a": 16.898, "b": 5.325, "c": 6.727, "beta": 111.55}, "sites": [["Sr", "4i", 0.1481, 0, 0.2688], ["Al", "4i", 0.4927, 0, 0.1903], ["Sn", "4i", 0.0514, 0, 0.7283], ["Sn", "4i", 0.2354, 0, 0.8446], ["Sn", "4i", 0.3695, 0, 0.4019]], "relaxed_in": "r²SCAN", "starting_structure": "a calculated one from the Alexandria database"}, "values": {"mean_charges_e": {"Sr": 1.37, "Al": 0.37, "Sn": -0.58}, "charges_of_unlike_sites_e": {"Sn1": -0.62, "Sn2": -0.44, "Sn3": -0.67}, "mean_basin_volumes_Å3": {"Sr": 20.9, "Al": 21.1, "Sn": 32.9}}, "ground_state": {"method": "r²SCAN", "program": "our DFT code", "energy_above_hull_meV_per_atom": 134, "magnetic_order": "none"}, "run_times": {"this_property": ["Our DFT code, r²SCAN single point with Bader charges (10 atoms, 320 k-points): 19 s on 16 vCPUs (Intel Xeon)."]}}